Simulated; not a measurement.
{"formula": "SrAs", "space_group": "P-62m", "property": "point defect", "of": {"defect": "S on As's site", "site": ["As", "4h", "1/3", "2/3", 0.2076]}, "method": {"name": "r²SCAN+rVV10 supercell at one k-point, searched from several starting structures in PBEsol, corrected for its size, and set against HSE06's band edges", "program": "VASP 6.6.1, with our DFT code for the band edges and the permittivity, and pydefect 0.10.1 for the correction", "known_error": "Twenty donors' levels were 0.15 eV from measured ones on average, but the seven deeper than 0.1 eV were 0.4 off and the worst 1.4, and localised holes were up to 0.8 eV too deep; formation energies were 0.5 eV off for Schottky and Frenkel pairs, nearly all in halides, and a like calculation of neutral oxygen vacancies was 0.8 eV off."}, "notes": ["Charges from +1 to −1 were calculated, in a supercell of 48 atoms whose images lie 10.3 Å apart. There, at one mean-value k-point, away from Γ, VASP relaxed eleven defect structures with PBEsol, and then, with r²SCAN+rVV10, the best at each charge that the defect held. A relaxation stops, often at its first step in the second functional, once it is predicted to gain under 4 meV more in the first or 8 meV in the second, and that gain is counted. One that runs out of steps may have up to 50 meV left. The size correction (after Kumagai and Oba) uses a static permittivity of 9.4 to 15.6 by axis. Of two sites it is on the one that is lowest at a charge of +1, by 0.04 eV in PBEsol. Its other charges were started only there, and on another site its levels may differ.", "Only the nearest neighbours are listed, so longer bonds may be left out."], "caution": "Some of these results are doubtful; see the notes after them.", "structure": {"cell": {"a": 8.268, "c": 6.188}, "sites": [["Sr", "3f", 0.3116, 0, 0], ["Sr", "3g", 0.646, 0, 0.5], ["As", "2e", 0, 0, 0.298], ["As", "4h", "1/3", "2/3", 0.2076]], "relaxed_in": "r²SCAN+rVV10", "starting_structure": "a calculated one from the Materials Project"}, "values": {"host_band_gap_eV": 0.65, "stable_charges": [0, -1], "further_charges_may_be_stable": true, "transition_levels": [{"charges": "0/-1", "above_valence_band_eV": 0.21, "below_conduction_band_eV": 0.45, "kind": "hole localised at the defect"}], "formation_energy_with_fermi_level_at_valence_band_top_eV": {"+1": 1.28, "0": 0.99, "-1": 1.2}, "formation_energy_with_fermi_level_in_mid_gap_eV": 0.87, "growth_for_these_energies": {"favours_the_defect": "most", "chemical_potentials_from_elements_at_0_K_eV": {"S": -2.75, "As": -0.36}, "in_equilibrium_with": ["solid SrS from the Materials Project"]}, "unpaired_electrons": {"0": 1, "-1": 0}, "capture_of_a_carrier": {"charge_before": 0, "captures": "electron", "zero_phonon_line_eV": 0.45, "relaxation_energy_eV": 0.36, "mean_phonon_energy_meV": 18, "huang_rhys_factor": 19.9, "classical_barrier_to_nonradiative_capture_eV": 0.01, "emission_peak_if_radiative_eV": null, "emission_width_at_300_K_eV": null}}, "ground_state": {"method": "r²SCAN+rVV10", "program": "our DFT code", "energy_above_hull_meV_per_atom": 0, "magnetic_order": "none"}, "notes_on_the_results": {"notes": ["Aligned by the mean electrostatic potential, HSE06's valence-band top lies 0.21 eV below r²SCAN+rVV10's, and its conduction-band bottom 0.15 eV above r²SCAN+rVV10's, whose gap is 0.30 eV with the supercell's settings. Unless it is said below, a deep level stays put while those edges move, so its depth changes by that edge's shift.", "At the level (0/−1) the hole is localised on a pair of As that were 5.78 Å apart. Its energy is taken from the orbital that it empties, in the distorted cell with that orbital filled, since r²SCAN would spread it out, and moves with the valence-band top from r²SCAN to HSE06. It isn't known whether the defect can turn positive, since no starting structure put a second hole into the first one's distortion.", "At a charge of −1, it has 6 Sr at 3.01 to 3.06 Å and 2 As at 3.28 to 3.31 Å, where As had 1 As at 2.57 Å and 4 Sr at 3.13 to 3.23 Å, and lies 0.3 Å off the site. At a charge of 0 the defect has the localised hole. It is shared by two As, which close from 5.78 to 5.56 Å and hold 31% of its orbital each.", "At a charge of +1 it or the atoms near it can rearrange, but the best such structure that was found misses being stable by 0.29 eV where it comes nearest: it has 1 As at 2.37 Å and 3 Sr at 3.08 Å, where As had 1 As at 2.57 Å and 3 Sr at 3.13 Å.", "At a charge of 0 the defect can capture an electron from the conduction-band bottom, which frees 0.45 eV. The atoms then move, by 3.2 amu^½ Å in mass-weighted distance, and give 0.36 eV to phonons, so the emission peaks at 0.09 eV. Of that relaxation, 0.13 eV is the correction for the cell's size, mostly for the ions' polarisation beyond it. The motion and its forces are only those within the cell. By the forces that set off that motion, the phonons' mean energy is 18 meV, and so the Huang–Rhys factor is 20. That makes the band 0.19 eV wide at half its height in the cold, and 0.33 eV at 300 K. The two states' parabolas cross 0.01 eV up, which is the classical barrier to capture without light. Any error in HSE06's gap passes into these energies. Stiff modes rule the phonons' mean energy, so the Huang–Rhys factor is a lower bound. By these energies so much of what the capture frees goes to phonons that it would hardly give light, so its peak and width are only for information. In our tests in GaN, this method's emission peaks were 0.15 to 0.9 eV too low.", "Whether the perfect crystal traps a hole as deeply isn't known.", "The remaining notes are on the crystal's structure and ground state.", "In r²SCAN+rVV10, a gap as narrow as this crystal's is often half the real one, or less."]}, "run_times": {"this_property": ["Our DFT code, r²SCAN single point, 2 runs (12 atoms): 14 s (36 k-points) and 22 s (150 k-points) on 4 vCPUs (AMD EPYC).", "Our DFT code, r²SCAN single point with band energies (12 atoms, 80 k-points, bands at 64 k-points): 15 s on 16 vCPUs (AMD EPYC).", "Our DFT code, r²SCAN single point with band energies, 3 runs (12 atoms, 80 k-points): from 16 s (bands at 6 k-points) to 21 s (bands at 12 k-points) on 4 vCPUs (AMD EPYC), summing to 54 s.", "Our DFT code, HSE06 single point with band energies (12 atoms, 80 k-points, bands at 1 k-point): 72 s on 16 vCPUs (AMD EPYC).", "Our DFT code, r²SCAN DFPT Γ-point phonons, permittivity and Born charges with their ground state (12 atoms, 80 k-points, 252-point k-mesh for the density and further k-points of its own for the field's response): 2.8 min on 16 vCPUs (AMD EPYC).", "pydefect, finite-size charge corrections, 20 runs: 2 to 3 s each on 4 vCPUs, summing to 45 s.", "Its runs, timed or not, include those on the perfect crystal, and any on an element, but not those behind its hull of competing phases."]}}